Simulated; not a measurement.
{"formula": "YSc3Hf", "space_group": "Pmma", "property": "orbital make-up of the electronic states", "method": {"name": "r²SCAN, with Löwdin's projections of the states", "program": "our DFT code", "known_error": "In our tests on 61 crystals, our DFT code and VASP agreed within 0.05 eV on a centre and 1 point on a share nine times in ten, but another choice of orbitals often changes a share by 10 to 60% of itself, and typically moves a centre by 0.1 eV, or by 0.3 for an early metal's d and 0.7 for a metal's p."}, "notes": ["Our DFT code projects the states on free atoms' orbitals, made orthogonal by Löwdin's method, and our own script averages over energy, so counts and shares are approximate.", "A shell's centre is the mean energy of the middle 80% of its filled states, over all its element's atoms, and its marks are the means around their 10% and 90% points. Its count includes its share of the bonds, so a formally empty shell has one too.", "Energies are from the Fermi level, and states are counted down to −17 eV. A shell may have gaps between its marks, so its centre is a mean and needn't be a level. Weight in a distant band can pull a mark far out, and the centre too.", "Densities of states are of both spins, and are converged to about 5%, except beside narrow peaks and in dips. Those at the Fermi level are averaged over about 0.1 eV, so beside a steep edge they take in its tail.", "The rest of the states lies in shells that aren't named, such as most elements' outer s, or in no orbital, as between the atoms. Most metals' empty p shells aren't projected on, so their neighbours' counts and shares take in part of that weight.", "The d shells of Y and Sc are wide enough to take in part of the neighbours' states, so their weight in the filled states and at the Fermi level can be too high.", "These states are calculated without spin–orbit coupling, which would split Hf 5d."], "caution": "The crystal's structure or ground state is in some doubt; see the notes after the results.", "structure": {"cell": {"a": 5.196, "b": 3.254, "c": 14.935}, "sites": [["Y", "2e", 0.25, 0, 0.1462], ["Sc", "2e", 0.25, 0, 0.5464], ["Sc", "2e", 0.25, 0, 0.7375], ["Sc", "2f", 0.25, 0.5, 0.9384], ["Hf", "2f", 0.25, 0.5, 0.3584]], "relaxed_in": "r²SCAN", "starting_structure": "a calculated one from the Alexandria database"}, "values": {"filled_shells": {"Y 4d": {"electrons_per_atom": 2.4, "centre_eV": -1.07, "lower_mark_eV": -2.3, "upper_mark_eV": -0.2}, "Sc 3d": {"electrons_per_atom": 1.9, "centre_eV": -0.85, "lower_mark_eV": -2.1, "upper_mark_eV": -0.2}, "Hf 5d": {"electrons_per_atom": 2.9, "centre_eV": -1.01, "lower_mark_eV": -2.1, "upper_mark_eV": -0.2}}, "states_at_the_fermi_level_per_eV_per_atom": 1.23, "mean_states_per_eV_per_atom_in_ranges_from_the_fermi_level": {"−1.5 to 0 eV": 1.26, "−0.3 to 0 eV": 1.43, "0 to 0.3 eV": 1.22, "0 to 1.5 eV": 1.26}, "shares_at_the_fermi_level_percent": {"Sc 3d": 52, "Hf 5d": 19, "Y 4d": 16, "the rest": 14}, "states_at_the_fermi_level_per_eV_per_atom_of_its_element": {"Y 4d": 0.97, "Sc 3d": 1.06, "Hf 5d": 1.16}}, "ground_state": {"method": "r²SCAN", "program": "our DFT code", "energy_above_hull_meV_per_atom": 108, "magnetic_order": "antiferromagnetic", "kind_of_order_is_decided_in_this_method": false}, "notes_on_the_results": {"notes": ["Within 1.5 eV of the Fermi level the density of states, per eV and atom and averaged over about 0.1 eV, is highest (1.69) at +1.35 eV. Within 1.5 eV of the Fermi level it is lowest (0.72) at −1.45 eV.", "The remaining notes are on the crystal's structure and ground state.", "The magnetic order is undecided, since the lowest states are too close to rank with confidence. DFT often gives a metal weak moments that the real one lacks, so this one's may not be real."]}, "run_times": {"this_property": ["Our DFT code, r²SCAN single point with density of states (20 atoms, 132 k-points, 700-point k-mesh for the density of states, spin-polarised): 3.0 min on 16 vCPUs (AMD EPYC)."]}}